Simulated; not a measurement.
{"formula": "Sr2CaSe3", "space_group": "P-3m1", "property": "spin–orbit splittings at the band edges", "method": {"name": "r²SCAN with spin–orbit coupling", "program": "dft", "known_error": "In our tests on 11 semiconductors with no atom heavier than tellurium, r²SCAN's split-off energies were typically 5% under the measured ones (in Carrier and Wei, arXiv:cond-mat/0403409), while its gaps are usually too narrow, and its spin splittings have had only one test against measurement (Sakano et al., arXiv:1205.3005)."}, "notes": ["The bands, and so the gap, were made self-consistent with spin–orbit coupling, with no atom moved.", "The crystal has an inversion, which with time reversal keeps every level twofold, so no band's spins are split.", "The remaining notes are on the crystal's structure and ground state.", "The gap in r²SCAN+rVV10 is typically 20 to 30% too narrow, by our tests."], "values": {"r²SCAN_gap_without_the_coupling_eV": 2.57, "r²SCAN_gap_with_the_coupling_eV": 2.44, "valence_top_at": "Γ", "conduction_bottom_at": "M", "valence_split_off_energy_eV": 0.4, "valence_spin_splitting_meV": 0, "valence_spin_splitting_coefficient_α_eV_Å": 0, "conduction_spin_splitting_meV": 0, "conduction_spin_splitting_coefficient_α_eV_Å": 0}, "structure": {"cell": {"a": 4.334, "c": 10.627}, "sites": [["Sr", "2d", "1/3", "2/3", 0.328], ["Ca", "1a", 0, 0, 0], ["Se", "1b", 0, 0, 0.5], ["Se", "2d", "1/3", "2/3", 0.8446]], "relaxed_in": "r²SCAN+rVV10", "starting_structure": "a calculated one from the Open Quantum Materials Database"}, "ground_state": {"method": "r²SCAN+rVV10", "program": "dft", "energy_above_hull_meV_per_atom": 9, "magnetic_order": "none"}, "notes_on_the_results": {"notes": ["Without the coupling, the valence edge at Γ has three levels within 19 meV. With it, the second pair of levels there lies 13 meV lower than the first, and the third 406 meV lower. That fits one threefold level which the crystal field has split, with a split-off energy of 399 meV, though the levels' orbitals weren't examined.", "Without the coupling, the conduction edge isn't a threefold level that lies clear of the other bands, so it gets no split-off energy."]}, "run_times": {"this_property": ["r²SCAN single point, 2 runs (6 atoms): 5 s (81 k-points) and 7 s (243 k-points) on 4 vCPUs (AMD EPYC).", "r²SCAN single point with band energies, 2 runs (6 atoms, 81 k-points): 6 s (bands at 11 k-points) and 12 s (bands at 58 k-points) on 4 vCPUs (AMD EPYC).", "r²SCAN+SOC single point with band energies (6 atoms, 81 k-points, with a search for the band edges over many further k-points): 9 s on 16 vCPUs (AMD EPYC).", "Together these used 4.4 vCPU-minutes."]}}